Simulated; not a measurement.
{"step": "CO2* → CO* + O*", "face": "NiSi₂(111)", "about": "Part of a network of reactions for the thermal atomic layer deposition of NiSi2 on itself. The slab was cut from the crystal at rev-vdW-DF2's lattice (a = 5.437 Å), and is 10.9 Å thick, with its lowest 50% of atoms held and Si outermost. In rev-vdW-DF2 it had the lowest surface energy of 18 endings of 9 low-index faces that aren't polar, each in its smallest cell, at chemical potentials midway between those of the film's equilibria with its two neighbouring solids. In rev-vdW-DF2's tests of this slab with Cl, CO and an adatom, a finer k-mesh than the energies' moved an energy of adsorption by up to 0.02 eV (2.5%), a wider cell (where the site was the same) by 0.009 eV (1.1%), and more held layers by 0.01 eV (1.2%), where the percentages are of those energies' mean size.", "method": "Plane-wave PAW DFT in our DFT code. rev-vdW-DF2 made the structures and vibrations, from starts that learned potentials proposed, and r²SCAN+rVV10, optB88-vdW and RPBE are single points on those structures. optB88-vdW is close kin to rev-vdW-DF2, so their agreement shows little, and RPBE has no dispersion, so it binds large fragments too weakly. A star marks what is adsorbed. Each fragment is alone in its cell on a clean face, where a film that grows is crowded and rough. Energies are electronic, with no zero-point energy unless they say so. The slab is Ni36Si72, with its lowest 54 atoms held, in a cell of 1.15 nm² by 27.5 Å, with a dipole correction. Its k-mesh is 2×2 shifted for structures and 3×3 shifted for energies, which are extrapolated from a Gaussian smearing of 0.2 eV. Each energy had a search for lower electronic states. rev-vdW-DF2's also tested for a magnet, and the other methods have spin only where it found one. Wavenumbers are with the slab held still, so by the reduced mass the stretch of a bond to one of its atoms is too low, by up to about half where that atom is much the lighter. Reactants and products are each at their lowest found, and apart, from runs that aren't among those timed here. Free molecules and solids were relaxed in rev-vdW-DF2 too, in cells and meshes of their own, and each method has one cutoff for them and the slab. Atoms count as bonded within 1.22 times the sum of their covalent radii plus 0.1 Å, and hollows of different stacking aren't told apart.", "search": "The learned potential PET-MAD began 18 scans and 40 guesses with the bonds half made, and refined the lowest, which it also tried at 24 other places. Another learned potential climbed from 32 copies of the lowest tops. DFT tried 3 of the lowest paths, and a lower one may exist. Moves between sites and conformers are taken to be faster than the step. One calculator jumped between all these structures, which is the likely cause of any warning on its trajectory's energy.", "known_errors": ["Against 15 barriers of small molecules on Ru, Rh, Ir and NiAl, derived from measurements (three are those of functionals that match molecular beams, one of them RPBE), the mean absolute error was 0.41 eV (46% of the mean size) in rev-vdW-DF2, 0.50 (55%) in r²SCAN+rVV10, 0.35 (39%) in optB88-vdW and 0.16 (18%) in RPBE. On average rev-vdW-DF2 put the 7 from the gas 0.56 eV (77%) too low, the 5 splittings on the surface 0.29 eV (31%) too low and the 3 recombinations 0.28 eV (22%) too high. In rev-vdW-DF2, 29 differences between them of over 0.2 eV (0.87 on average) were 58% off, and 86% had the right sign. So rev-vdW-DF2 missed our pass mark (0.2 eV and 25%, with differences under 50% off and 85% right in sign). RPBE met it. Trends between faces are barely tested. No measured case had a halogen, a precursor or a large ligand, or was on Mo or a silicide.", "A random 162 steps were searched again on PET-MAD alone, about three times as hard and from another seed. In rev-vdW-DF2 its top was over 0.1 eV lower (about 14% of a typical barrier) in 24, and that much higher in 11. Only 10 of the lower ones were converged saddles that lead to the products, and those were at most 0.5 eV lower.", "As a test of the program alone, VASP made r²SCAN+rVV10 single points on the same structures for 1099 steps of smaller fragments without spin. Its barriers differed from our DFT code's by a mean 0.004 eV (0.6% of their mean size), and by at most 0.03."], "outcome": "The top is a saddle that was converged on DFT's forces, with a negative curvature along its mode. DFT relaxations from its two sides gave the structures before and after it. Those could stop at 0.05 eV/Å, so either may be a shelf and no true minimum.", "top_above_the_reactants_eV": {"rev-vdW-DF2": 0.68, "r²SCAN+rVV10": 0.74, "optB88-vdW": 0.58, "RPBE": 0.49, "range": "0.25 eV, 40% of their mean size (0.16 eV without RPBE)"}, "top_above_the_free_molecule_eV": {"rev-vdW-DF2": 0.41, "r²SCAN+rVV10": 0.38, "optB88-vdW": 0.28, "RPBE": 1.03, "range": "0.75 eV, 143% of their mean size (0.13 eV without RPBE)", "signs": "agree"}, "reaction_energy_eV": {"rev-vdW-DF2": 0.71, "r²SCAN+rVV10": 0.78, "optB88-vdW": 0.57, "RPBE": 0.3, "range": "0.48 eV, 81% of their mean size (0.21 eV without RPBE)", "signs": "agree"}, "rates": {"about": "By transition-state theory, at kT/h over the highest in free energy of the top and the two sides, with no tunnelling, diffusion or count of equivalent paths. Where two fragments meet, a constant is per site, and is to be multiplied by both coverages. The adsorbate's atoms vibrate harmonically on a rigid slab, with imaginary modes and those under 50 cm⁻¹ raised to that, which understates the entropy of what is loosely bound.", "°C": [200, 300, 400], "forward": {"rev-vdW-DF2_zero_point_change_to_the_top_eV": -0.05, "rev-vdW-DF2_prefactor_over_the_top_at_300_°C_per_s": "1.4e+14", "log10_rate_constant_per_s": {"rev-vdW-DF2": [7.3, 8.6, 9.5], "r²SCAN+rVV10": [6.7, 8.1, 9.1], "optB88-vdW": [8.4, 9.5, 10.2], "RPBE": [9.3, 10.3, 10.9], "range": [2.6, 2.2, 1.8], "range_without_RPBE": [1.7, 1.4, 1.1]}}, "backward": {"rev-vdW-DF2_zero_point_change_to_the_top_eV": 0.0, "rev-vdW-DF2_prefactor_over_the_top_at_300_°C_per_s": "6.2e+11", "log10_rate_constant_per_s": {"rev-vdW-DF2": [12.1, 12.1, 12.0], "r²SCAN+rVV10": [12.3, 12.2, 12.1], "optB88-vdW": [11.7, 11.7, 11.7], "RPBE": [9.8, 10.2, 10.4], "range": [2.5, 2.0, 1.7], "range_without_RPBE": [0.6, 0.5, 0.4]}}, "from_the_gas": {"about": "Of an ideal gas that is trapped at every collision, and then either leaves or takes this step, on 15 sites a nm².", "collisions_per_site_and_s_at_10_Pa": [12000.0, 11000.0, 10000.0], "log10_chance_per_collision": {"rev-vdW-DF2": [-6.8, -6.0, -5.4], "r²SCAN+rVV10": [-6.5, -5.8, -5.2], "optB88-vdW": [-5.5, -4.9, -4.5], "RPBE": [-13.4, -11.4, -10.0], "range": [7.9, 6.5, 5.5], "range_without_RPBE": [1.3, 1.1, 0.9]}}}, "in_rev-vdW-DF2": {"apart": {"CO2*": "O to 1 Si (×2); C to 1 Ni and 1 Si", "CO*": "C to 1 Si", "O*": "O to 1 Si"}, "along_the_path": {"before": {"eV_against_the_top_on_the_structures_mesh": -0.5, "parting_C2–O3_Å": 1.4, "bonded": "C to 1 Si; O to 1 Si"}, "top": {"eV_against_the_top_on_the_structures_mesh": 0.0, "parting_C2–O3_Å": 2.02, "bonded": "C to 1 Si; O to 1 Si"}, "after": {"eV_against_the_top_on_the_structures_mesh": -0.03, "parting_C2–O3_Å": 2.59, "bonded": "C to 1 Si; O to 1 Ni and 1 Si"}}, "at_the_top": {"bonds_to_the_slab_Å": {"C2–Si(s)": [1.94], "O3–Si(s)": [1.64]}, "own_bonds_Å": {"O1–C2": 1.15}, "bader_charge_e": -1.57, "bader_charges_e": {"O1": -1.06, "C2": 0.77, "O3": -1.28}, "work_function_eV": {"clean": 4.74, "with_it": 4.95}, "largest_move_of_a_slab_atom_Å": 0.11, "wavenumbers_cm-1": "69i 46 136 194 251 349 375 661 1973", "structure_Å": "O1 0.00 0.00 2.87; C2 0.09 -0.03 1.72; O3 1.99 0.37 1.19; Si(s) -0.70 -0.13 -0.05; Si(s) 3.08 -0.15 0.09"}}, "notes": ["In RPBE the reactant lies above the free molecule at this structure, so that method's rates here mean little.", "No barrier was sought between the gas and its adsorbed state.", "In r²SCAN+rVV10 the top lies below the reactants or the products, so the barrier is only the rise to the higher of those."], "run_times": ["a search for a fragment's poses with the learned potential PET-MAD (111 atoms): 896 s on 16 vCPUs (AMD EPYC).", "a search for a step's saddles with the learned potential PET-MAD (111 atoms): 2,733 s on 16 vCPUs (AMD EPYC).", "rev-vdW-DF2 search for a saddle and its ends in our DFT code, with the learned potential PET-MAD choosing the steps, 2 runs (111 atoms): 409 to 618 s each on 16 vCPUs (AMD EPYC).", "rev-vdW-DF2 relaxation of a slab in our DFT code (108 atoms): 33 s on 16 vCPUs (AMD EPYC).", "rev-vdW-DF2 single point on a slab in our DFT code, with a search for lower electronic states, 3 runs (108 to 111 atoms): 26 to 305 s each on 16 vCPUs (AMD EPYC).", "r²SCAN+rVV10 single point on a slab in our DFT code, with a search for lower electronic states, 2 runs (108 to 111 atoms): 128 to 235 s each on 16 vCPUs (AMD EPYC).", "optB88-vdW single point on a slab in our DFT code, with a search for lower electronic states, 2 runs (108 to 111 atoms): 47 to 73 s each on 16 vCPUs (AMD EPYC).", "RPBE single point on a slab in our DFT code, with a search for lower electronic states, 2 runs (108 to 111 atoms): 39 to 45 s each on 16 vCPUs (AMD EPYC).", "searches for saddles and their ends with a learned potential, and not DFT (111 atoms): 18 s on one shared H100.", "rev-vdW-DF2 force constants of an adsorbate by finite differences in our DFT code (111 atoms): 354 s on 16 vCPUs (AMD EPYC)."]}